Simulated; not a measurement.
{"formula": "Ta2NbSe6", "space_group": "C2/m", "property": "optical response and colour of a metal", "method": {"name": "r²SCAN+rVV10", "program": "dft", "known_error": "In our tests on 21 metals, its reflectance near 633 nm missed the measured one by 4 percentage points in the median, but by 19 to 28 in copper, TiN and AuAl₂, and in an earlier test by 38 in VN."}, "notes": ["The spectrum is that of independent particles, without local fields or spin–orbit coupling. The free electrons' damping isn't calculated, but taken as 0.1 eV. The transitions between bands are smeared by 0.1 eV, and their lifetimes, which would smooth peaks and dips, are left out.", "A reflectance is a flat surface's at normal incidence, and the colour is that of its mirror reflection in daylight. They and ε are means over polarisations. The film is free-standing and has that mean ε, and the sunlight is AM1.5G. The sphere is far smaller than the wavelength, and a value for a range is a mean over photon energy. The dip is the lowest clear local minimum from 390 to 750 nm, and its place is only rough.", "Local fields would change ε most for light polarised perpendicular to its layers.", "The lowest plasmon is taken as the first energy at which ε₁ rises through zero with an ε₂ under 2, or under 5 if that zero is sharp. The strongest peak of energy loss can lie far higher. Over 8 eV ε₁ often grazes zero, so the plasmon can be many eV wide, and another zero could have counted. Its energy hasn't been tested against measurement."], "structure": {"cell": {"a": 16.437, "b": 3.493, "c": 7.544, "beta": 109.61}, "sites": [["Ta", "4i", 0.3479, 0, 0.6934], ["Nb", "2a", 0, 0, 0], ["Se", "4i", 0.1689, 0, 0.0732], ["Se", "4i", 0.1722, 0, 0.5735], ["Se", "4i", 0.4937, 0, 0.2551]], "relaxed_in": "r²SCAN+rVV10", "starting_structure": "a calculated one from the Alexandria database"}, "values": {"unscreened_plasma_energy_of_free_electrons_eV": 2.62, "least_unscreened_plasma_energy_over_polarisations_eV": 1.12, "polarisation_of_plasmon_and_onset": "in the direction in which the crystal conducts best", "lowest_plasmon_eV": 20.53, "interband_onset_eV": null, "reflectance_percent": {"450 nm": 23, "550 nm": 43, "633 nm": 45, "650 nm": 45}, "permittivity_at_633_nm": {"ε1": 0.46, "ε2": 12}, "dip_in_reflectance": {"wavelength_nm": 430, "reflectance_percent": 22}, "interband_ε2": {"0.5 eV": 14, "0.75 eV": 14, "1 eV": 17, "1.25 eV": 12, "1.5 eV": 12, "2 eV": 11, "3 eV": 3.5, "5 eV": 10}, "colour_CIELAB": {"L*": 70, "a*": -5, "b*": 24, "C*": 24}, "sunlight_absorbed_by_an_opaque_piece_percent": 59, "daylight_through_a_10_nm_film_percent": 50, "width_of_hyperbolic_range_eV": 0.1, "absorption_of_a_small_sphere_in_water_um2_per_um3": {"400 to 700 nm": 19, "700 to 1350 nm": 5.9}, "mean_interband_ε2_from_800_to_2500_nm": 14}, "ground_state": {"method": "r²SCAN+rVV10", "program": "dft", "energy_above_hull_meV_per_atom": 23, "magnetic_order": "none"}, "notes_on_the_results": {"notes": ["The free electrons' plasma energy is 2.62 eV (4.1 along b, 1.7 at 53° from c and 1.1 at 34° from a). The plasmon is given for light polarised in the direction in which the crystal conducts best. That polarisation's ε₁ first rises through zero at 1.50 eV, but with an ε₂ of 12 that is too damped to count as a plasmon. The lowest zero that is sharp, or has little loss, is the plasmon at 20.53 eV.", "Up to 8 eV, the mean ε₂ of the transitions between bands has local peaks of 17 at 1.0 eV, 16 at 1.7 eV and 12 at 5.3 eV. For light polarised in the direction in which the crystal conducts best, the ε₂ of the transitions between bands is already over 1 at 0.3 eV, the lowest energy that is looked at, so no onset is given. A clear window, in which it stays under 1 just above the plasmon, is looked for only where the plasmon lies under 5 eV.", "At 633 nm, by axis, ε is −3.8 + 9.4i along b, −2.2 + 23i at 51° from a and 7.4 + 3.6i at 32° from c. Depending on the polarisation, the reflectance runs from 24 to 58%, a contrast of 33 points by the unrounded values.", "Between 0.5 and 5 eV, a small sphere of it in water absorbs with its most prominent peak at 2.48 eV, where its cross-section for each volume is 32 μm² per μm³ and ε is −2.8 + 5.2i for the polarisation that absorbs most. The sphere's plasmon needs ε₁ near −3.5 and a small ε₂.", "From 0.52 eV to 0.62 eV the crystal is hyperbolic: ε₁ is negative for one polarisation and positive for another, and in both larger in size than ε₂. The loss matters least at 0.54 eV, where ε is −41 + 29i along b and 7.7 + 5.0i at 14° from c. Its lower end is set by the positive ε₁, and just beyond it ε is 6.6 + 7.3i at 6° from c. Its upper end is set by the negative ε₁, and just beyond it ε is −23 + 24i along b."]}, "run_times": {"this_property": ["r²SCAN+rVV10 single point with independent-particle optics (9 atoms, 405 k-points, 142 bands, k·p interpolation between the k-points): 61 s on 16 vCPUs (AMD EPYC)."]}}